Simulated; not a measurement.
{"title": "HBr splitting its H–Br bond, from starts over Ru and O, on Ru(0001), with a quarter layer of O in hcp hollows (2×2)", "sort": "an etchant's dissociation", "process": "chemical etching, by neutral molecules or atoms in a vacuum, with no ions, light or solvent", "equation": "the surface + HBr(g) → Br (on 1 Ru) + H (on 1 O)", "notation": "A star marks an atom that is bound to the rest of the solid, a dot a dangling bond, and (g) one molecule or atom in the gas.", "surface": "Ru(0001), with a quarter layer of O in hcp hollows (2×2).", "molecules": ["HBr, hydrogen bromide"], "series": [{"series": "A molecule parts over two of the surface's atoms (the proton's relay: none; the surface: Ru(0001), with a quarter layer of O in hcp hollows (2×2); the atoms to which its halves are drawn: Ru and O)", "what_changes": "the etchant", "here": "HBr"}, {"series": "A molecule parts over two of the surface's atoms (the etchant: HBr; the proton's relay: none; the atoms to which its halves are drawn: a cation and O)", "what_changes": "the surface and its site", "here": "Ru(0001), with a quarter layer of O in hcp hollows (2×2); Ru and O"}], "method": {"slab": "The slab was cut from the bulk crystal, with 4 atomic layers. The lowest 2 are held at the bulk's places. For this record DFT relaxed all but the 32 held atoms of the slab's 68 (Ru₆₄O₄), in a periodic cell of 10.79 by 10.79 Å at 120° (1.01 nm²) that is 22.5 Å high.", "dft": "Plane-wave PAW DFT, with a cutoff of 540 eV (around which the plane waves fade out), a 3×3 mesh of k-points shifted from Γ by 0.5 and 0.5 of a step, Gaussian smearing of 0.2 eV and a dipole correction. Each gas is one molecule in a box, at the same cutoff. Structures were converged on r²SCAN+rVV10's own forces, to 0.03 eV/Å unless a doubt says otherwise, by our optimiser, in which a learned potential only chooses the next point. Each energy is then a single point with a search for lower electronic states, magnetic ones included. The values in rev-vdW-DF2 and RPBE are such single points on r²SCAN+rVV10's structures, and not those methods' own minima or saddles. RPBE has no dispersion term, so can put a state that dispersion binds, as it does a large adsorbed molecule, far too high.", "search": "Paths were searched with the potential PET-MAD (PET-MAD-S 1.6, learned from r²SCAN without spin), with D3(BJ) added. From 4 choices of reacting atoms it relaxed 80 poses with the bonds half made, tried to climb from 8 of them to saddles, and drove the bonds from 10 other starts, and found 10 paths, repeats included. The choices were of these sorts: over two bonded atoms; over two atoms that aren't bonded. 2 of the lowest paths were then tried in DFT. The record gives one that runs downhill from the gas if there is one, and otherwise the lowest, preferring those without side reactions. A lower path, or another reaction altogether, may exist. Any barrier between the gas and the path's start wasn't searched for in DFT. Beside those counts, a second search from 29 new starts, with another learned potential, offered DFT one further path. The path that is given came from it.", "zero_point_terms": "They are harmonic, from the vibrations of 7 atoms at and around the reacting bonds, with all the others held.", "warnings": "The optimiser's points go through the program's interface for dynamics, which can warn of a trajectory's energy whenever the search jumps to an unrelated structure. A real change of electronic state at a given structure shows against its single point, and is then listed as a doubt."}, "known_errors": ["This sort of step hasn't been checked against measurements. Where 17 saddles from the same search were set against experiments, mostly for small molecules on silicon and metals, r²SCAN+rVV10's energy from the gas was off by 0.38 eV on average (70% of their mean size), and too low in 16. In a related check of 14 measured bonds of H, O, Cl and I atoms to metals, r²SCAN+rVV10 overbound by a mean 12% (28% in the four with a halogen), where RPBE erred by 5%.", "In a random 44 steps with a whole barrier, a harder search from another seed moved that by a mean 0.04 eV (3%), and lowered no highest saddle by over 0.05 eV, but in two it found only a barrier 0.3 or 0.5 eV (5 or 48%) higher. Of eight with a partial or stray path, it lowered one by 1.05 eV (75% of those barriers' mean). Of 11 with no barrier, it gave a saddle in one. ", "Energies are electronic ones, extrapolated to no smearing, with no zero-point, thermal or entropy terms and no spin–orbit coupling. They hold for this slab and coverage, and the slab's size wasn't varied for this case."], "reacting_bonds": {"mechanism_searched": "The molecule's Br is drawn towards Ru, but may end elsewhere. Its H is drawn towards O, but may end elsewhere.", "site_and_mechanism": "over two atoms that aren't bonded", "bonds_to_break": ["Br69–H70"], "pairs_that_the_search_drew_together": ["Ru54–Br69", "O68–H70"]}, "outcome": "No barrier was found along this path. DFT followed it downhill to the reacted state. It starts 0.84 eV below the reactants apart, with the gas's nearest atom 2.0 Å from one of the surface's. That took a rough scan of the bonds' lengths out of a shallow minimum, which rose by no more than 0.01 eV. The lowest product found is Br (on 2 Ru) + H (on 1 O).", "values": [{"quantity": "barrier from the path's start to its end", "definition": "No saddle was found, in r²SCAN+rVV10. The other methods didn't test that.", "eV": {"r²SCAN+rVV10": 0.0}}, {"quantity": "adsorption energy", "definition": "The energy of the path's start less that of the reactants apart. It's negative where the gas binds, before it reacts. Only places near the reacting sites were searched.", "eV": {"r²SCAN+rVV10": -0.84, "rev-vdW-DF2": -0.7, "RPBE": -0.06}, "agreement": "The slab's 2 methods with dispersion agree on the sign, and span 0.14 eV, or 17% of r²SCAN+rVV10's value. RPBE, without dispersion, has the same sign as r²SCAN+rVV10.", "zero_point_term_to_add_eV": {"r²SCAN+rVV10": 0.04}}, {"quantity": "reaction energy", "definition": "The energy of the path's end less that of the reactants apart. It's negative where the step releases energy. The product is the minimum in which this path ends, and may not be the lowest.", "eV": {"r²SCAN+rVV10": -1.53, "rev-vdW-DF2": -1.28, "RPBE": -0.59}, "agreement": "The slab's 2 methods with dispersion agree on the sign, and span 0.25 eV, or 16% of r²SCAN+rVV10's value. RPBE, without dispersion, has the same sign as r²SCAN+rVV10.", "zero_point_term_to_add_eV": {"r²SCAN+rVV10": 0.13}}, {"quantity": "reaction energy to the lowest product found", "definition": "The energy of the same bond's splitting, to the lowest product found, which another step's search on this surface had reached, and DFT relaxed again here. No path to that product was calculated. This case's series take this value. Its route or site: over two atoms that aren't bonded. In it O65 is bonded to H70, Ru61, Ru64 and Ru49; Br69 is bonded to Ru54 and Ru50; H70 is bonded to O65. The lowest product also has Ru64–O65 formed, and Ru50–O65 parted, which its energy includes.", "eV": {"r²SCAN+rVV10": -1.88, "rev-vdW-DF2": -1.68, "RPBE": -1.0}, "agreement": "The slab's 2 methods with dispersion agree on the sign, and span 0.20 eV, or 11% of r²SCAN+rVV10's value. RPBE, without dispersion, has the same sign as r²SCAN+rVV10."}], "notes": ["DFT's first path had no barrier, and ended on the surface, before anything left, at -1.53 eV from the reactants apart in r²SCAN+rVV10. It then tried the proposed paths whose products the potential put lower. That gave a path whose saddles and end reach -1.53 eV, and whose end, which may be no minimum or may have reacted further, lies at -1.53 eV. It was less sound or not clearly better, so this record gives the first. The first's end lies at -1.53 eV."], "states": {"about": "All of these are r²SCAN+rVV10's, unless a key names another method. An atom's number is its place in the cell, and a bonded neighbour is any atom within about 1.3 times the sum of the covalent radii, which at a saddle can be a mere contact. Energies count from the surface before the step, with any arriving gas far away. Stiff vibrations are the harmonic ones above 1300 cm⁻¹, of the atoms around the reacting bonds alone. Where a molecule has no bound empty level, its LUMO is a state of its box. A d band's centre is taken from 10 eV below the Fermi level to 5 eV above. The dipole is the whole cell's, and is positive where its positive end is on top.", "in_order": [{"state": "the surface before the step", "is": "a minimum", "bonded_neighbours_Å": {"Ru54": "9 Ru at 2.55 to 2.70", "O68": "Ru60 2.00, Ru55 2.00, Ru59 2.00"}, "bader_charges_e": {"Ru54": -0.01, "O68": -0.93}, "work_function_eV": 5.29, "d_band_centres_from_the_fermi_level_eV": {"Ru54": -1.7}, "dipole_e_Å": -0.09}, {"state": "the arriving gas", "is": "a molecule of HBr", "lengths_Å": {"Br69–H70": 1.42}, "stiff_vibrations_per_cm": [2637], "bonded_neighbours_Å": {"Br69": "H70 1.42", "H70": "Br69 1.42"}, "bader_charges_e": {"Br69": -0.13, "H70": 0.13}, "homo_lumo_gap_eV": {"r²SCAN+rVV10": 6.8}}, {"state": "the path's start", "is": "a minimum", "energy_eV": -0.84, "lengths_Å": {"Br69–H70": 1.45, "Ru54–Br69": 2.65, "O68–H70": 1.99}, "stiff_vibrations_per_cm": [2263], "bonded_neighbours_Å": {"Ru54": "9 Ru at 2.57 to 2.72, Br69 2.65", "O68": "Ru55 2.02, Ru59 2.02, Ru60 2.03", "Br69": "H70 1.45, Ru54 2.65", "H70": "Br69 1.45"}, "bader_charges_e": {"Ru54": 0.04, "O68": -0.98, "Br69": -0.12, "H70": 0.23, "sum over the atoms from the gas": 0.11}, "work_function_eV": 4.84, "dipole_e_Å": 0.16}, {"state": "the path's end", "is": "a minimum", "energy_eV": -1.53, "lengths_Å": {"Br69–H70": 2.84, "Ru54–Br69": 2.47, "O68–H70": 0.97}, "stiff_vibrations_per_cm": [3691], "bonded_neighbours_Å": {"Ru54": "Br69 2.47, 9 Ru at 2.57 to 2.73", "O68": "H70 0.97, Ru55 2.13, Ru60 2.13, Ru59 2.13", "Br69": "Ru54 2.47", "H70": "O68 0.97"}, "bader_charges_e": {"Ru54": 0.11, "O68": -1.16, "Br69": -0.44, "H70": 0.63, "sum over the atoms from the gas": 0.19}, "work_function_eV": 5.14, "dipole_e_Å": 0.0}]}, "structures": {"about": "Positions in Å of the reacting groups and the atoms that hold them, with the vacuum along +z. The minima and saddles are r²SCAN+rVV10's. The slab is periodic in its plane, so two bonded atoms may be printed a cell apart.", "the path's start": "Ru54 2.69 3.13 12.31; Ru55 1.26 5.42 12.35; Ru59 4.13 5.42 12.35; Ru60 2.69 7.87 12.38; O68 2.69 6.20 13.54; Br69 2.70 3.30 14.96; H70 2.70 4.75 14.90", "the path's end": "Ru54 2.69 3.14 12.30; Ru55 1.26 5.42 12.35; Ru59 4.13 5.42 12.35; Ru60 2.69 7.88 12.37; O68 2.69 6.22 13.71; Br69 2.70 3.16 14.77; H70 2.69 6.00 14.65"}, "run_times": ["search for the step's paths with the learned potential PET-MAD and D3(BJ) (70 atoms): 588 s on 16 vCPUs (AMD EPYC).", "starts for a second search with the learned potential PET-MAD and D3(BJ) (70 atoms): 145 s on 8 vCPUs (AMD EPYC).", "searches for saddles and their ends with a learned potential, and not DFT (70 atoms): 10 s on one shared H100.", "single points on a second search's paths with the learned potential PET-MAD and D3(BJ) (70 atoms): 35 s on 4 vCPUs (AMD EPYC).", "r²SCAN+rVV10 relaxation, with the learned potential PET-MAD choosing the steps, 2 runs (68 to 70 atoms): 103 to 223 s each on 16 vCPUs (AMD EPYC).", "r²SCAN+rVV10 single point, with a search for lower electronic states, 6 runs (68 to 70 atoms): 647 to 1,213 s each on 16 vCPUs (AMD EPYC, Intel Xeon).", "r²SCAN+rVV10 relaxation of a molecule in the DFT code, with the learned potential PET-MAD choosing the steps (2 atoms): 13 s on 8 vCPUs (AMD EPYC).", "r²SCAN+rVV10 single point of a molecule in the DFT code, with a search for lower electronic states (2 atoms): 16 s on 8 vCPUs (AMD EPYC).", "r²SCAN+rVV10 search for saddles and their ends in the DFT code, with the learned potential PET-MAD choosing the steps, 2 runs (70 atoms): 946 to 4,857 s each on 16 vCPUs (Intel Xeon).", "rev-vdW-DF2 single point, with a search for lower electronic states, 2 runs (68 to 70 atoms): 217 to 241 s each on 16 vCPUs (AMD EPYC).", "RPBE single point, with a search for lower electronic states, 2 runs (68 to 70 atoms): 206 to 225 s each on 16 vCPUs (AMD EPYC).", "rev-vdW-DF2 single point of a molecule in the DFT code, with a search for lower electronic states (2 atoms): 11 s on 8 vCPUs (AMD EPYC).", "RPBE single point of a molecule in the DFT code, with a search for lower electronic states (2 atoms): 6 s on 8 vCPUs (AMD EPYC).", "rev-vdW-DF2 single points on 2 structures in the DFT code, with a search for lower electronic states, 2 runs (70 atoms): 458 to 624 s each on 16 vCPUs (AMD EPYC, Intel Xeon).", "RPBE single points on 2 structures in the DFT code, with a search for lower electronic states, 2 runs (70 atoms): 586 to 918 s each on 16 vCPUs (Intel Xeon).", "r²SCAN+rVV10 force constants by finite differences in the DFT code, 6 runs (68 to 70 atoms): 696 to 1,341 s each on 16 vCPUs (AMD EPYC, Intel Xeon).", "r²SCAN+rVV10 force constants by finite differences in the DFT code (2 atoms): 20 s on 8 vCPUs (AMD EPYC)."]}